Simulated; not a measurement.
{"formula": "FeF6", "space_group": "C2/c", "property": "phonon spectrum", "method": {"name": "harmonic phonons by finite displacements in r²SCAN+U+rVV10", "program": "Our DFT code for the forces and phonopy 4.13 for the interpolation, with our own scripts for the force constants and sums", "known_error": "In our tests of r²SCAN, 11 of 136 crystals with a measured structure had an imaginary mode, and in 7 crystals whose lowest mode was at 20i to 73i cm⁻¹, VASP's lay within 9 cm⁻¹ of it."}, "notes": ["The force constants are from frozen waves at 14 distinct wavevectors, on a superlattice that is at least 11 Å across.", "The LO–TO splitting is from Born charges and ε∞ found by perturbation theory in our DFT code with PBEsol+U, on the crystal as relaxed in PBEsol+U, with a U of 3.5 eV on Fe, so the longitudinal modes and the highest frequency are less sure than the rest.", "The zone's boundary is listed only where a wave doubles the cell.", "The dispersion's lines are in the reciprocal axes of the conventional cell, and run from Γ up to the wave that doubles the primitive cell. A point with * is interpolated, which is least sure for the lowest branches, and can make a real mode imaginary. At ζ = 0 the longitudinal modes have their shift for that direction.", "A negative frequency is an imaginary one.", "Wavevectors q are in the reciprocal axes of the conventional cell. After ≡ comes the shortest equivalent one.", "The remaining notes are on the crystal's structure and ground state.", "In our tests on five chlorides and bromides, the gap in r²SCAN with a U was up to 1.5 eV too narrow. We have tested no fluoride, whose gap may be several eV too narrow.", "r²SCAN+U+rVV10 can choose the wrong magnetic order, or give one to a crystal that really has none."], "caution": "Some of these results are doubtful; see the notes after them.", "values": {"has_imaginary_modes": true, "most_imaginary_frequency_cm-1": -54, "most_imaginary_at": "q = (1, 0, 0) ≡ (0, 1, 0)", "highest_frequency_cm-1": 1037, "optical_frequencies_at_gamma_cm-1": [-52, -51, 22, 38, 41, 46, 47, 65, 71, 90, 91, 96, 99, 154, 159, 160, 163, 192, 192, 226, 226, 253, 253, 301, 301, 306, 307, 323, 325, 471, 471, 495, 499, 630, 630, 806, 830, 1037, 1037], "frequencies_at_zone_boundary_cm-1": {"q = (1, 0, 0) ≡ (0, 1, 0)": [-54, -45, 24, 33, 39, 41, 46, 56, 64, 68, 69, 77, 80, 83, 88, 92, 143, 146, 160, 161, 191, 192, 225, 226, 250, 250, 297, 297, 312, 312, 332, 334, 467, 469, 527, 533, 630, 631, 805, 814, 1036, 1036], "q = (0, 0, 1/2)": [-51, -51, 14, 14, 21, 21, 27, 27, 50, 50, 71, 71, 88, 88, 99, 99, 156, 156, 162, 162, 192, 192, 226, 226, 253, 253, 301, 301, 307, 307, 325, 325, 471, 471, 499, 499, 630, 630, 830, 830, 1037, 1037], "q = (1, 0, 1/2) ≡ (0, 1, 1/2)": [-50, -50, 32, 32, 41, 41, 50, 50, 62, 62, 75, 75, 85, 85, 88, 88, 144, 144, 160, 160, 192, 192, 225, 225, 250, 250, 297, 297, 312, 312, 333, 333, 468, 468, 530, 530, 631, 631, 810, 810, 1036, 1036], "q = (1/2, 1/2, 1/2)": [-31, 24, 47, 64, 69, 77, 79, 85, 88, 98, 98, 109, 132, 133, 145, 147, 182, 182, 197, 198, 218, 219, 243, 247, 318, 326, 328, 336, 344, 348, 378, 380, 454, 462, 553, 554, 626, 626, 781, 784, 1035, 1035], "q = (1/2, 1/2, 0)": [-25, -10, 57, 62, 68, 72, 78, 86, 92, 95, 99, 108, 132, 133, 146, 147, 182, 182, 197, 198, 218, 219, 243, 247, 318, 326, 328, 336, 344, 348, 378, 380, 454, 462, 553, 554, 626, 626, 782, 782, 1035, 1035]}, "dispersion_cm-1": {"(ζ, 0, 0)": {"ζ = 0": [-52, -51, 0, 0, 0, 22, 38, 41, 46, 47, 65, 71, 90, 91, 96, 99, 154, 159, 160, 163, 192, 192, 226, 230, 253, 268, 301, 301, 307, 308, 325, 415, 471, 471, 499, 583, 630, 630, 808, 830, 1037, 1037], "ζ = 1/2": [-28, -3, 58, 63, 69, 69, 77, 85, 93, 96, 100, 106, 132, 133, 146, 147, 182, 182, 198, 198, 218, 218, 245, 245, 323, 323, 328, 328, 348, 349, 379, 379, 458, 458, 554, 554, 626, 626, 782, 782, 1035, 1035], "ζ = 1": [-54, -45, 24, 33, 39, 41, 46, 56, 64, 68, 69, 77, 80, 83, 88, 92, 143, 146, 160, 161, 191, 192, 225, 226, 250, 250, 297, 297, 312, 312, 332, 334, 467, 469, 527, 533, 630, 631, 805, 814, 1036, 1036]}, "(0, ζ, 0)": {"ζ = 0": [-52, -51, 0, 0, 0, 22, 38, 41, 46, 47, 65, 71, 90, 91, 96, 99, 154, 159, 160, 163, 192, 192, 226, 227, 253, 253, 301, 301, 306, 312, 323, 327, 471, 471, 495, 524, 630, 630, 806, 831, 1037, 1037], "ζ = 1/2": [-54, -47, 20, 24, 29, 33, 44, 46, 50, 62, 66, 75, 85, 88, 93, 94, 149, 153, 159, 162, 192, 192, 226, 227, 252, 252, 298, 299, 311, 311, 328, 332, 468, 470, 516, 532, 630, 631, 806, 823, 1037, 1037], "ζ = 2/3*": [-54, -46, 20, 31, 33, 36, 48, 52, 55, 65, 66, 77, 82, 85, 92, 92, 146, 149, 160, 161, 192, 192, 226, 227, 251, 251, 297, 298, 311, 311, 331, 333, 468, 470, 522, 533, 630, 631, 806, 819, 1037, 1037], "ζ = 1": [-54, -45, 24, 33, 39, 41, 46, 56, 64, 68, 69, 77, 80, 83, 88, 92, 143, 146, 160, 161, 191, 192, 225, 226, 250, 250, 297, 297, 312, 312, 332, 334, 467, 469, 527, 533, 630, 631, 805, 814, 1036, 1036]}, "(0, 0, ζ)": {"ζ = 0": [-52, -51, 0, 0, 0, 22, 38, 41, 46, 47, 65, 71, 90, 91, 96, 99, 154, 159, 160, 163, 192, 192, 226, 231, 253, 256, 301, 301, 307, 307, 323, 325, 471, 471, 499, 500, 630, 630, 830, 838, 1037, 1037], "ζ = 1/4*": [-51, -51, 7, 12, 13, 20, 32, 35, 49, 49, 68, 71, 89, 89, 97, 100, 154, 158, 161, 163, 192, 192, 226, 229, 253, 255, 301, 301, 307, 307, 324, 325, 471, 471, 499, 500, 630, 630, 829, 834, 1037, 1037], "ζ = 1/2": [-51, -51, 14, 14, 21, 21, 27, 27, 50, 50, 71, 71, 88, 88, 99, 99, 156, 156, 162, 162, 192, 192, 226, 226, 253, 253, 301, 301, 307, 307, 325, 325, 471, 471, 499, 499, 630, 630, 830, 830, 1037, 1037]}}, "density_of_states": {"bin_width_cm-1": 100, "percent_of_modes": [26, 20, 11, 14, 5, 5, 5, 3, 2, 0, 5], "percent_imaginary": 4.4}, "mean_frequency_cm-1": null, "zero_point_energy_meV_per_atom": null, "vibrational_entropy_J_per_K_mol_atoms": null, "isochoric_heat_capacity_J_per_K_mol_atoms": null}, "structure": {"cell": {"a": 2.997, "b": 9.318, "c": 13.974, "beta": 102.87}, "sites": [["Fe", "4c", 0.25, 0.25, 0], ["F", "8f", 0.0478, 0.0457, 0.7033], ["F", "8f", 0.2382, 0.372, 0.4635], ["F", "8f", 0.1286, 0.3248, 0.8855]], "relaxed_in": "r²SCAN+U+rVV10 (U = 2.5 eV on Fe)", "starting_structure": "a calculated one from the Materials Project"}, "ground_state": {"method": "r²SCAN+U+rVV10", "program": "our DFT code", "energy_above_hull_meV_per_atom": 59, "magnetic_order": "ferromagnetic", "kind_of_order_is_decided_in_this_method": false}, "notes_on_the_results": {"notes": ["There are imaginary modes at 14 of the 14 wavevectors that were calculated. The lowest calculated mode is 54i cm⁻¹ at the zone-boundary point q = (1, 0, 0) ≡ (0, 1, 0). It has 89% of its kinetic energy on F and 11% on Fe. F moves furthest. So the crystal would distort at 0 K, unless zero-point motion prevents it. Heat can make such a structure stable, which harmonic phonons can't show.", "The optical frequencies at Γ are without the shift of the longitudinal modes, which takes none above the highest.", "The sums over the modes don't count as values, since they need every mode to be real. With every imaginary mode, which is 4.4% of all, taken as a real one of the same size, the sums over the zone give a mean frequency of 294 cm⁻¹, a zero-point energy of 54.8 meV per atom, and at 298 K an entropy of 29.6 and a heat capacity of 20.3 J/(K·mol of atoms). The lowest gap in the spectrum runs from 422 to 454 cm⁻¹.", "The forces are those of its calculated ferromagnetic order at 0 K.", "The remaining notes are on the crystal's structure and ground state.", "The magnetic order is undecided, since the lowest states are too close to rank with confidence."]}, "run_times": {"this_property": ["Our DFT code, r²SCAN+U+rVV10 single point, 235 runs (spin-polarised): from 11 s (14 atoms, 160 k-points) to 2.1 min (56 atoms, 40 k-points) on 16 vCPUs, summing to 3.9 h.", "Our DFT code, PBEsol+U single point, 4 runs (14 atoms, spin-polarised): from 7 s (20 k-points, light settings) to 10 s (48 k-points) on 4 vCPUs (AMD EPYC), summing to 34 s.", "Our DFT code, PBEsol+U search for the lowest filling of the orbitals, 2 runs (14 atoms, spin-polarised, light settings): 7 s (12 k-points) and 25 s (20 k-points) on 4 vCPUs (AMD EPYC).", "Our DFT code, PBEsol+U relaxation, 3 runs (14 atoms, spin-polarised): from 7 s (45 k-points, 2 steps) to 30 s (48 k-points, 24 steps) on 16 vCPUs (AMD EPYC), summing to 49 s.", "Our DFT code, PBEsol+U single point with band energies, 2 runs (14 atoms, 160 k-points, spin-polarised): 11 s (bands at 5 k-points) and 13 s (bands at 96 k-points) on 16 vCPUs (AMD EPYC).", "Our DFT code, PBEsol+U DFPT permittivity and Born charges with their ground state (14 atoms, 96 k-points, further k-points of its own for the field's response, spin-polarised): 54 s on 16 vCPUs (AMD EPYC).", "phonopy, phonon spectrum and thermal properties from given force constants (14 atoms): 19 s on 4 vCPUs (Intel Xeon).", "phonopy, phonon density of states from given force constants (14 atoms): 9 s on 4 vCPUs (Intel Xeon).", "phonopy, phonon dispersion from given force constants (14 atoms): 2 s on 4 vCPUs (Intel Xeon).", "Together these used 63 vCPU-hours."]}}